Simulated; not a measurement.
{"formula": "C10H8I2N2O2Pb", "space_group": "C2/c", "property": "Bader charges", "method": {"name": "r²SCAN+rVV10, with Bader's analysis of the density", "program": "our DFT code", "known_error": "In our tests on over 100 crystals, our DFT code's and VASP's mean charges of an element differed by 0.01 e in the median, and by about 0.3 e at most, in perchlorates, where our DFT code's match a calculation with all the electrons."}, "notes": ["Sites are numbered by element in the order of the structure's list, and are given only where an element's atoms differ by 0.05 e or more.", "A Bader charge is not an oxidation state: in a salt it's usually smaller, and in an alloy it also counts how the atoms share the space.", "Our own script averages the atoms' charges, and gives any maximum of the density on a bond between two like atoms of a non-metal or metalloid to those atoms.", "The values leave out spin–orbit coupling.", "The remaining notes are on the crystal's structure and ground state.", "The gap in r²SCAN+rVV10 is typically 20 to 30% too narrow, by our tests.", "With spin–orbit coupling a gap in r²SCAN+rVV10 is usually too narrow, so it needn't be nearer the real one than the gap without."], "values": {"mean_charges_e": {"N": -0.71, "H": 0.11, "Pb": 1.2, "C": 0.19, "O": -0.67, "I": -0.61}, "charges_of_unlike_sites_e": {"C1": 0.46, "C2": 0.03, "C3": 0.01, "C4": 0.43, "C5": 0.02}, "mean_basin_volumes_Å3": {"N": 9.8, "H": 6.3, "Pb": 25.7, "C": 10.8, "O": 14.2, "I": 52.2}}, "structure": {"cell": {"a": 18.708, "b": 8.456, "c": 9.513, "beta": 115.13}, "sites": [["N", "8f", 0.089, 0.0938, 0.2923], ["H", "8f", 0.0374, 0.2371, 0.9173], ["H", "8f", 0.1823, 0.2452, 0.0814], ["H", "8f", 0.1992, 0.1904, 0.3599], ["H", "8f", 0.2339, 0.4745, 0.9476], ["Pb", "4e", 0, 0.4345, 0.25], ["C", "8f", 0.0422, 0.0246, 0.8032], ["C", "8f", 0.0759, 0.1468, 0.9071], ["C", "8f", 0.1566, 0.1494, 0.9997], ["C", "8f", 0.1678, 0.0923, 0.3801], ["C", "8f", 0.2028, 0.0285, 0.9841], ["O", "8f", 0.058, 0.208, 0.1914], ["I", "8f", 0.1221, 0.3907, 0.6075]], "relaxed_in": "r²SCAN+rVV10", "starting_structure": "a measured one from the Crystallography Open Database"}, "ground_state": {"method": "r²SCAN+rVV10", "program": "our DFT code", "energy_above_hull_meV_per_atom": 346, "magnetic_order": "none"}, "run_times": {"this_property": ["Our DFT code, r²SCAN+rVV10 single point with Bader charges (50 atoms, 60 k-points): 37 s on 16 vCPUs (AMD EPYC)."]}}